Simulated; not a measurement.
{"series": "C in conducting nitrides, between the sites", "what_changes": "the host", "about": "These values are gathered from the members' own records, and the series may have further members that aren't given here. A pair of members is compared in the methods that have both. The methods disagree on it if two put it in opposite orders, each by more than any stated margin, and it's otherwise too close to tell if one is within that margin. Signs are counted likewise. A percentage is null where the mean size is within the margin. Agreement between methods doesn't show that they're right.", "quantities": [{"quantity": "the static solution energy from the guest's element, in eV", "methods_and_checks": ["The guest's element is taken as diamond, which is not its standard state. Calculated in VASP, in an ideal crystal, at r²SCAN's structures, which began from learned potentials' searches. The other methods are single points. We found no sound measurement for this sort of guest and host, so these values are unchecked."], "members": [{"member": "TiN", "r²SCAN": 5.62, "r²SCAN+rVV10": 5.7, "PBEsol": 5.74, "RPBE": 5.29}, {"member": "Ti₂AlN", "note": "In its lowest form the guest has taken a host atom's site, and pushed that atom out. In the lowest interstitial at least one of the host's atoms has left its own site, which may take a high barrier. The values assume that such an atom stays near, though it may go off altogether and leave the guest with a vacancy. By the quicker settings, the guest in the undisturbed crystal lies about 0.6 eV higher, and would have a higher solution energy, a stronger binding to vacancies and perhaps a lower barrier, by up to that much. Its own record lists a doubt.", "r²SCAN": 0.35, "r²SCAN+rVV10": 0.38, "PBEsol": 0.64, "RPBE": 0.45}, {"member": "Ti₂N", "note": "In its lowest form the guest has taken a host atom's site, and pushed that atom out. This crystal has empty places, and in the lowest interstitial at least one of its atoms has left its own site, which may take a high barrier. By the quicker settings, the guest in the undisturbed crystal lies about 0.1 eV higher, and would have a higher solution energy, a stronger binding to vacancies and perhaps a lower barrier, by up to that much. Its own record lists a doubt.", "r²SCAN": -0.58, "r²SCAN+rVV10": -0.59, "PBEsol": -0.42, "RPBE": -0.41}, {"member": "ordered TiAlN₂", "r²SCAN": 4.7, "r²SCAN+rVV10": 4.77, "PBEsol": 4.87, "RPBE": 4.36}, {"member": "V₂N", "note": "This crystal has empty places, and in the lowest interstitial at least one of its atoms has left its own site, which may take a high barrier. The values assume that such an atom stays near, though it may go off altogether and leave the guest with a vacancy. By the quicker settings, the guest in the undisturbed crystal lies about 0.2 eV higher, and would have a higher solution energy, a stronger binding to vacancies and perhaps a lower barrier, by up to that much. Its own record lists a doubt.", "r²SCAN": -0.1, "r²SCAN+rVV10": -0.12, "PBEsol": -0.09, "RPBE": -0.04}, {"member": "hexagonal VN", "r²SCAN": 5.96, "r²SCAN+rVV10": 6.03, "PBEsol": 5.84, "RPBE": 5.45}, {"member": "ZrN", "r²SCAN": 4.03, "r²SCAN+rVV10": 4.09, "PBEsol": 4.32, "RPBE": 3.94}, {"member": "Nb₂N", "note": "In its lowest form the guest has taken a host atom's site, and pushed that atom out. This crystal has empty places, and in the lowest interstitial at least one of its atoms has left its own site, which may take a high barrier. The values assume that such an atom stays near, though it may go off altogether and leave the guest with a vacancy. By the quicker settings, the guest in the undisturbed crystal lies about 0.1 eV higher, and would have a higher solution energy, a stronger binding to vacancies and perhaps a lower barrier, by up to that much. Its own record lists a doubt.", "r²SCAN": -0.59, "r²SCAN+rVV10": -0.61, "PBEsol": -0.5, "RPBE": -0.44}, {"member": "Nb₄N₃", "r²SCAN": -0.68, "r²SCAN+rVV10": -0.7, "PBEsol": -0.87, "RPBE": -0.7}, {"member": "hexagonal NbN", "r²SCAN": 5.19, "r²SCAN+rVV10": 5.23, "PBEsol": 5.07, "RPBE": 4.79}, {"member": "orthorhombic MoN", "note": "In its lowest form the guest has taken a host atom's site, and pushed that atom out. Its own record lists a doubt.", "r²SCAN": 3.29, "r²SCAN+rVV10": 3.38, "PBEsol": 3.52, "RPBE": 3.06}, {"member": "HfN", "note": "In its lowest form the guest has taken a host atom's site, and pushed that atom out.", "r²SCAN": 4.04, "r²SCAN+rVV10": 4.16, "PBEsol": 4.42, "RPBE": 3.93}, {"member": "Ta₂N", "note": "In its lowest form the guest has taken a host atom's site, and pushed that atom out. This crystal has empty places, and in the lowest interstitial at least one of its atoms has left its own site, which may take a high barrier. The values assume that such an atom stays near, though it may go off altogether and leave the guest with a vacancy. By the quicker settings, the guest in the undisturbed crystal lies about 0.2 eV higher, and would have a higher solution energy, a stronger binding to vacancies and perhaps a lower barrier, by up to that much. Its own record lists a doubt.", "r²SCAN": -0.35, "r²SCAN+rVV10": -0.36, "PBEsol": -0.3, "RPBE": -0.24}, {"member": "Ta₄N₅", "r²SCAN": 3.02, "r²SCAN+rVV10": 3.01, "PBEsol": 3.41, "RPBE": 3.18}, {"member": "Ta₅N₆", "note": "Its own record lists a doubt.", "r²SCAN": 3.79, "r²SCAN+rVV10": 3.8, "PBEsol": 3.92, "RPBE": 3.64}, {"member": "ordered Ta₄N₃", "r²SCAN": -0.4, "r²SCAN+rVV10": -0.42, "PBEsol": -0.49, "RPBE": -0.38}, {"member": "ordered TiTaN₂", "note": "In its lowest form the guest has taken a host atom's site, and pushed that atom out. Its own record lists a doubt.", "r²SCAN": 3.83, "r²SCAN+rVV10": 3.91, "PBEsol": 4.57, "RPBE": 3.95}, {"member": "ε-TaN", "note": "In its lowest form the guest has taken a host atom's site, and pushed that atom out. In the lowest interstitial at least one of the host's atoms has left its own site, which may take a high barrier. The values assume that such an atom stays near, though it may go off altogether and leave the guest with a vacancy. By the quicker settings, the guest in the undisturbed crystal lies about 2.0 eV higher, and would have a higher solution energy, a stronger binding to vacancies and perhaps a lower barrier, by up to that much. Its own record lists a doubt.", "r²SCAN": 1.97, "r²SCAN+rVV10": 1.99, "PBEsol": 2.06, "RPBE": 1.84}, {"member": "θ-TaN", "r²SCAN": 5.93, "r²SCAN+rVV10": 6.04, "PBEsol": 5.72, "RPBE": 5.41}, {"member": "NbO-type WN", "r²SCAN": 0.17, "r²SCAN+rVV10": 0.15, "PBEsol": 0.19, "RPBE": 0.27}], "agreement": {"margin": 0.03, "all methods": {"on_each_member's_sign": {"agree": 20, "disagree": 0}, "on_each_pair's_order": {"agree": 181, "disagree": 4, "too_close_to_tell": 5}}, "r²SCAN+rVV10 against r²SCAN": {"on_each_member's_sign": {"agree": 20, "disagree": 0}, "on_each_pair's_order": {"agree": 187, "disagree": 0, "too_close_to_tell": 3}, "mean_difference": 0.0325, "mean_absolute_difference_as_percent_of_the_mean_size": 1.7, "mean_absolute_difference_in_changes_between_members_as_percent_of_their_mean_size": 2.0}, "PBEsol against r²SCAN": {"on_each_member's_sign": {"agree": 20, "disagree": 0}, "on_each_pair's_order": {"agree": 182, "disagree": 3, "too_close_to_tell": 5}, "mean_difference": 0.122, "mean_absolute_difference_as_percent_of_the_mean_size": 7.1, "mean_absolute_difference_in_changes_between_members_as_percent_of_their_mean_size": 8.9}, "RPBE against r²SCAN": {"on_each_member's_sign": {"agree": 20, "disagree": 0}, "on_each_pair's_order": {"agree": 183, "disagree": 1, "too_close_to_tell": 6}, "mean_difference": -0.092, "mean_absolute_difference_as_percent_of_the_mean_size": 7.0, "mean_absolute_difference_in_changes_between_members_as_percent_of_their_mean_size": 9.1}}}, {"quantity": "the static migration barrier in the easiest direction, in eV", "methods_and_checks": ["Calculated in VASP, in an ideal crystal, at r²SCAN's structures, which began from learned potentials' searches. The other methods are single points. A check against measurements of B, C, N or O in compounds had too few cases for a verdict."], "members": [{"member": "TiN", "note": "With vacancies in equilibrium, r²SCAN has at most about 10^-29 of the guests as interstitials at 400 °C. Its own record lists a doubt.", "r²SCAN": 1.95, "r²SCAN+rVV10": 1.94, "PBEsol": 1.53, "RPBE": 1.71}, {"member": "Ti₂AlN", "note": "In its lowest form the guest has taken a host atom's site, and pushed that atom out. In the lowest interstitial at least one of the host's atoms has left its own site, which may take a high barrier. The values assume that such an atom stays near, though it may go off altogether and leave the guest with a vacancy. By the quicker settings, the guest in the undisturbed crystal lies about 0.6 eV higher, and would have a higher solution energy, a stronger binding to vacancies and perhaps a lower barrier, by up to that much. Its own record lists a doubt.", "r²SCAN": 1.87, "r²SCAN+rVV10": 1.84, "PBEsol": 1.8, "RPBE": 1.85}, {"member": "Ti₂N", "note": "In its lowest form the guest has taken a host atom's site, and pushed that atom out. This crystal has empty places, and in the lowest interstitial at least one of its atoms has left its own site, which may take a high barrier. By the quicker settings, the guest in the undisturbed crystal lies about 0.1 eV higher, and would have a higher solution energy, a stronger binding to vacancies and perhaps a lower barrier, by up to that much. Its own record lists a doubt.", "r²SCAN": 0.83, "r²SCAN+rVV10": 0.83, "PBEsol": 0.85, "RPBE": 0.82}, {"member": "ordered TiAlN₂", "note": "With vacancies in equilibrium, r²SCAN has at most about 10^-19 of the guests as interstitials at 400 °C.", "r²SCAN": 1.98, "r²SCAN+rVV10": 1.98, "PBEsol": 1.99, "RPBE": 1.86}, {"member": "V₂N", "note": "This crystal has empty places, and in the lowest interstitial at least one of its atoms has left its own site, which may take a high barrier. The values assume that such an atom stays near, though it may go off altogether and leave the guest with a vacancy. By the quicker settings, the guest in the undisturbed crystal lies about 0.2 eV higher, and would have a higher solution energy, a stronger binding to vacancies and perhaps a lower barrier, by up to that much. Its own record lists a doubt.", "r²SCAN": 2.64, "r²SCAN+rVV10": 2.68, "PBEsol": 2.79, "RPBE": 2.52}, {"member": "hexagonal VN", "note": "With vacancies in equilibrium, r²SCAN has at most about 10^-28 of the guests as interstitials at 400 °C. Its own record lists a doubt.", "r²SCAN": 0.98, "r²SCAN+rVV10": 0.94, "PBEsol": 0.71, "RPBE": 0.97}, {"member": "ZrN", "note": "With vacancies in equilibrium, r²SCAN has at most about 10^-18 of the guests as interstitials at 400 °C.", "r²SCAN": 2.16, "r²SCAN+rVV10": 2.18, "PBEsol": 2.15, "RPBE": 2.04}, {"member": "Nb₂N", "note": "In its lowest form the guest has taken a host atom's site, and pushed that atom out. This crystal has empty places, and in the lowest interstitial at least one of its atoms has left its own site, which may take a high barrier. The values assume that such an atom stays near, though it may go off altogether and leave the guest with a vacancy. By the quicker settings, the guest in the undisturbed crystal lies about 0.1 eV higher, and would have a higher solution energy, a stronger binding to vacancies and perhaps a lower barrier, by up to that much. Its own record lists a doubt.", "r²SCAN": 3.09, "r²SCAN+rVV10": 3.11, "PBEsol": 3.18, "RPBE": 2.98}, {"member": "Nb₄N₃", "note": "Its own record lists a doubt.", "r²SCAN": 4.09, "r²SCAN+rVV10": 4.16, "PBEsol": 4.36, "RPBE": 3.98}, {"member": "hexagonal NbN", "note": "With vacancies in equilibrium, r²SCAN has at most about 10^-25 of the guests as interstitials at 400 °C.", "r²SCAN": 2.16, "r²SCAN+rVV10": 2.13, "PBEsol": 1.89, "RPBE": 2.09}, {"member": "orthorhombic MoN", "note": "In its lowest form the guest has taken a host atom's site, and pushed that atom out. With vacancies in equilibrium, r²SCAN has at most about 10^-17 of the guests as interstitials at 400 °C. Its own record lists a doubt.", "r²SCAN": 3.23, "r²SCAN+rVV10": 3.23, "PBEsol": 3.39, "RPBE": 3.35}, {"member": "HfN", "note": "In its lowest form the guest has taken a host atom's site, and pushed that atom out. With vacancies in equilibrium, r²SCAN has at most about 10^-21 of the guests as interstitials at 400 °C.", "r²SCAN": 2.45, "r²SCAN+rVV10": 2.43, "PBEsol": 2.36, "RPBE": 2.24}, {"member": "Ta₂N", "note": "In its lowest form the guest has taken a host atom's site, and pushed that atom out. This crystal has empty places, and in the lowest interstitial at least one of its atoms has left its own site, which may take a high barrier. The values assume that such an atom stays near, though it may go off altogether and leave the guest with a vacancy. By the quicker settings, the guest in the undisturbed crystal lies about 0.2 eV higher, and would have a higher solution energy, a stronger binding to vacancies and perhaps a lower barrier, by up to that much. Its own record lists a doubt.", "r²SCAN": 3.2, "r²SCAN+rVV10": 3.22, "PBEsol": 3.3, "RPBE": 3.08}, {"member": "Ta₄N₅", "note": "With vacancies in equilibrium, r²SCAN has at most about 10^-14 of the guests as interstitials at 400 °C.", "r²SCAN": 3.08, "r²SCAN+rVV10": 3.12, "PBEsol": 2.92, "RPBE": 2.82}, {"member": "Ta₅N₆", "note": "With vacancies in equilibrium, r²SCAN has at most about 10^-21 of the guests as interstitials at 400 °C. Its own record lists a doubt.", "r²SCAN": 3.15, "r²SCAN+rVV10": 3.23, "PBEsol": 3.33, "RPBE": 3.0}, {"member": "ordered Ta₄N₃", "note": "Its own record lists a doubt.", "r²SCAN": 4.25, "r²SCAN+rVV10": 4.31, "PBEsol": 4.41, "RPBE": 4.08}, {"member": "ordered TiTaN₂", "note": "In its lowest form the guest has taken a host atom's site, and pushed that atom out. With vacancies in equilibrium, r²SCAN has at most about 10^-23 of the guests as interstitials at 400 °C. Its own record lists a doubt.", "r²SCAN": 2.09, "r²SCAN+rVV10": 2.09, "PBEsol": 1.97, "RPBE": 1.95}, {"member": "ε-TaN", "note": "In its lowest form the guest has taken a host atom's site, and pushed that atom out. In the lowest interstitial at least one of the host's atoms has left its own site, which may take a high barrier. The values assume that such an atom stays near, though it may go off altogether and leave the guest with a vacancy. By the quicker settings, the guest in the undisturbed crystal lies about 2.0 eV higher, and would have a higher solution energy, a stronger binding to vacancies and perhaps a lower barrier, by up to that much. With vacancies in equilibrium, r²SCAN has at most about 10^-5 of the guests as interstitials at 400 °C. Its own record lists a doubt.", "r²SCAN": 4.81, "r²SCAN+rVV10": 4.85, "PBEsol": 4.54, "RPBE": 4.38}, {"member": "θ-TaN", "note": "With vacancies in equilibrium, r²SCAN has at most about 10^-33 of the guests as interstitials at 400 °C. Its own record lists a doubt.", "r²SCAN": 2.76, "r²SCAN+rVV10": 2.68, "PBEsol": 2.42, "RPBE": 2.48}, {"member": "NbO-type WN", "note": "Its own record lists a doubt.", "r²SCAN": 5.69, "r²SCAN+rVV10": 5.77, "PBEsol": 5.54, "RPBE": 5.23}], "agreement": {"margin": 0.03, "all methods": {"on_each_member's_sign": {"agree": 20, "disagree": 0}, "on_each_pair's_order": {"agree": 176, "disagree": 6, "too_close_to_tell": 8}}, "r²SCAN+rVV10 against r²SCAN": {"on_each_member's_sign": {"agree": 20, "disagree": 0}, "on_each_pair's_order": {"agree": 183, "disagree": 0, "too_close_to_tell": 7}, "mean_difference": 0.013, "mean_absolute_difference_as_percent_of_the_mean_size": 1.2, "mean_absolute_difference_in_changes_between_members_as_percent_of_their_mean_size": 3.6}, "PBEsol against r²SCAN": {"on_each_member's_sign": {"agree": 20, "disagree": 0}, "on_each_pair's_order": {"agree": 179, "disagree": 5, "too_close_to_tell": 6}, "mean_difference": -0.0515, "mean_absolute_difference_as_percent_of_the_mean_size": 5.9, "mean_absolute_difference_in_changes_between_members_as_percent_of_their_mean_size": 16.9}, "RPBE against r²SCAN": {"on_each_member's_sign": {"agree": 20, "disagree": 0}, "on_each_pair's_order": {"agree": 182, "disagree": 2, "too_close_to_tell": 6}, "mean_difference": -0.151, "mean_absolute_difference_as_percent_of_the_mean_size": 5.8, "mean_absolute_difference_in_changes_between_members_as_percent_of_their_mean_size": 11.1}}}, {"quantity": "log₁₀ of a lone interstitial's diffusivity in m²/s, in the fastest direction at 400 °C, by transition-state theory with the guest's own vibrations", "methods_and_checks": ["Calculated in VASP, in an ideal crystal, at r²SCAN's structures, which began from learned potentials' searches. The other methods are single points. A check against measurements of B, C, N or O in compounds had too few cases for a verdict."], "members": [{"member": "TiN", "note": "With vacancies in equilibrium, r²SCAN has at most about 10^-29 of the guests as interstitials at 400 °C. Its own record lists a doubt.", "r²SCAN": -21.5, "r²SCAN+rVV10": -21.4, "PBEsol": -18.3, "RPBE": -19.7}, {"member": "Ti₂AlN", "note": "In its lowest form the guest has taken a host atom's site, and pushed that atom out. In the lowest interstitial at least one of the host's atoms has left its own site, which may take a high barrier. The values assume that such an atom stays near, though it may go off altogether and leave the guest with a vacancy. By the quicker settings, the guest in the undisturbed crystal lies about 0.6 eV higher, and would have a higher solution energy, a stronger binding to vacancies and perhaps a lower barrier, by up to that much. Its own record lists a doubt.", "r²SCAN": -20.5, "r²SCAN+rVV10": -20.2, "PBEsol": -20.0, "RPBE": -20.4}, {"member": "Ti₂N", "note": "In its lowest form the guest has taken a host atom's site, and pushed that atom out. This crystal has empty places, and in the lowest interstitial at least one of its atoms has left its own site, which may take a high barrier. By the quicker settings, the guest in the undisturbed crystal lies about 0.1 eV higher, and would have a higher solution energy, a stronger binding to vacancies and perhaps a lower barrier, by up to that much. Its own record lists a doubt.", "r²SCAN": -13.4, "r²SCAN+rVV10": -13.4, "PBEsol": -13.6, "RPBE": -13.4}, {"member": "ordered TiAlN₂", "note": "With vacancies in equilibrium, r²SCAN has at most about 10^-19 of the guests as interstitials at 400 °C.", "r²SCAN": -21.4, "r²SCAN+rVV10": -21.4, "PBEsol": -21.5, "RPBE": -20.5}, {"member": "V₂N", "note": "This crystal has empty places, and in the lowest interstitial at least one of its atoms has left its own site, which may take a high barrier. The values assume that such an atom stays near, though it may go off altogether and leave the guest with a vacancy. By the quicker settings, the guest in the undisturbed crystal lies about 0.2 eV higher, and would have a higher solution energy, a stronger binding to vacancies and perhaps a lower barrier, by up to that much. Its own record lists a doubt.", "r²SCAN": -26.5, "r²SCAN+rVV10": -26.8, "PBEsol": -27.2, "RPBE": -25.3}, {"member": "hexagonal VN", "note": "With vacancies in equilibrium, r²SCAN has at most about 10^-28 of the guests as interstitials at 400 °C. Its own record lists a doubt.", "r²SCAN": -13.9, "r²SCAN+rVV10": -13.6, "PBEsol": -11.9, "RPBE": -13.9}, {"member": "ZrN", "note": "With vacancies in equilibrium, r²SCAN has at most about 10^-18 of the guests as interstitials at 400 °C.", "r²SCAN": -23.0, "r²SCAN+rVV10": -23.1, "PBEsol": -23.0, "RPBE": -22.1}, {"member": "Nb₂N", "note": "In its lowest form the guest has taken a host atom's site, and pushed that atom out. This crystal has empty places, and in the lowest interstitial at least one of its atoms has left its own site, which may take a high barrier. The values assume that such an atom stays near, though it may go off altogether and leave the guest with a vacancy. By the quicker settings, the guest in the undisturbed crystal lies about 0.1 eV higher, and would have a higher solution energy, a stronger binding to vacancies and perhaps a lower barrier, by up to that much. Its own record lists a doubt.", "r²SCAN": -29.8, "r²SCAN+rVV10": -30.0, "PBEsol": -30.5, "RPBE": -29.1}, {"member": "Nb₄N₃", "note": "Its own record lists a doubt.", "r²SCAN": -35.8, "r²SCAN+rVV10": -36.3, "PBEsol": -37.8, "RPBE": -34.9}, {"member": "hexagonal NbN", "note": "With vacancies in equilibrium, r²SCAN has at most about 10^-25 of the guests as interstitials at 400 °C.", "r²SCAN": -22.3, "r²SCAN+rVV10": -22.0, "PBEsol": -20.3, "RPBE": -21.8}, {"member": "orthorhombic MoN", "note": "In its lowest form the guest has taken a host atom's site, and pushed that atom out. With vacancies in equilibrium, r²SCAN has at most about 10^-17 of the guests as interstitials at 400 °C. Its own record lists a doubt.", "r²SCAN": -30.4, "r²SCAN+rVV10": -30.4, "PBEsol": -31.5, "RPBE": -31.3}, {"member": "HfN", "note": "In its lowest form the guest has taken a host atom's site, and pushed that atom out. With vacancies in equilibrium, r²SCAN has at most about 10^-21 of the guests as interstitials at 400 °C.", "r²SCAN": -25.3, "r²SCAN+rVV10": -25.2, "PBEsol": -24.6, "RPBE": -23.8}, {"member": "Ta₂N", "note": "In its lowest form the guest has taken a host atom's site, and pushed that atom out. This crystal has empty places, and in the lowest interstitial at least one of its atoms has left its own site, which may take a high barrier. The values assume that such an atom stays near, though it may go off altogether and leave the guest with a vacancy. By the quicker settings, the guest in the undisturbed crystal lies about 0.2 eV higher, and would have a higher solution energy, a stronger binding to vacancies and perhaps a lower barrier, by up to that much. Its own record lists a doubt.", "r²SCAN": -31.1, "r²SCAN+rVV10": -31.3, "PBEsol": -31.9, "RPBE": -30.3}, {"member": "Ta₄N₅", "note": "With vacancies in equilibrium, r²SCAN has at most about 10^-14 of the guests as interstitials at 400 °C.", "r²SCAN": -28.4, "r²SCAN+rVV10": -28.7, "PBEsol": -27.1, "RPBE": -26.4}, {"member": "Ta₅N₆", "note": "With vacancies in equilibrium, r²SCAN has at most about 10^-21 of the guests as interstitials at 400 °C. Its own record lists a doubt.", "r²SCAN": -28.8, "r²SCAN+rVV10": -29.4, "PBEsol": -30.1, "RPBE": -27.7}, {"member": "ordered Ta₄N₃", "note": "Its own record lists a doubt.", "r²SCAN": -37.0, "r²SCAN+rVV10": -37.4, "PBEsol": -38.2, "RPBE": -35.7}, {"member": "ordered TiTaN₂", "note": "In its lowest form the guest has taken a host atom's site, and pushed that atom out. With vacancies in equilibrium, r²SCAN has at most about 10^-23 of the guests as interstitials at 400 °C. Its own record lists a doubt.", "r²SCAN": -22.3, "r²SCAN+rVV10": -22.3, "PBEsol": -21.6, "RPBE": -21.3}, {"member": "ε-TaN", "note": "In its lowest form the guest has taken a host atom's site, and pushed that atom out. In the lowest interstitial at least one of the host's atoms has left its own site, which may take a high barrier. The values assume that such an atom stays near, though it may go off altogether and leave the guest with a vacancy. By the quicker settings, the guest in the undisturbed crystal lies about 2.0 eV higher, and would have a higher solution energy, a stronger binding to vacancies and perhaps a lower barrier, by up to that much. With vacancies in equilibrium, r²SCAN has at most about 10^-5 of the guests as interstitials at 400 °C. Its own record lists a doubt.", "r²SCAN": -43.3, "r²SCAN+rVV10": -43.6, "PBEsol": -41.3, "RPBE": -40.1}, {"member": "θ-TaN", "note": "With vacancies in equilibrium, r²SCAN has at most about 10^-33 of the guests as interstitials at 400 °C. Its own record lists a doubt.", "r²SCAN": -26.9, "r²SCAN+rVV10": -26.4, "PBEsol": -24.3, "RPBE": -25.0}, {"member": "NbO-type WN", "note": "Its own record lists a doubt.", "r²SCAN": -47.6, "r²SCAN+rVV10": -48.3, "PBEsol": -46.6, "RPBE": -44.3}], "agreement": {"margin": 0.3, "all methods": {"on_each_member's_sign": {"agree": 20, "disagree": 0}, "on_each_pair's_order": {"agree": 177, "disagree": 6, "too_close_to_tell": 7}}, "r²SCAN+rVV10 against r²SCAN": {"on_each_member's_sign": {"agree": 20, "disagree": 0}, "on_each_pair's_order": {"agree": 186, "disagree": 1, "too_close_to_tell": 3}, "mean_difference": -0.1, "mean_absolute_difference_as_percent_of_the_mean_size": 0.9, "mean_absolute_difference_in_changes_between_members_as_percent_of_their_mean_size": 3.8}, "PBEsol against r²SCAN": {"on_each_member's_sign": {"agree": 20, "disagree": 0}, "on_each_pair's_order": {"agree": 180, "disagree": 4, "too_close_to_tell": 6}, "mean_difference": 0.395, "mean_absolute_difference_as_percent_of_the_mean_size": 4.4, "mean_absolute_difference_in_changes_between_members_as_percent_of_their_mean_size": 17.3}, "RPBE against r²SCAN": {"on_each_member's_sign": {"agree": 20, "disagree": 0}, "on_each_pair's_order": {"agree": 183, "disagree": 2, "too_close_to_tell": 5}, "mean_difference": 1.11, "mean_absolute_difference_as_percent_of_the_mean_size": 4.4, "mean_absolute_difference_in_changes_between_members_as_percent_of_their_mean_size": 11.6}}}]}